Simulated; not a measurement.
{"formula": "YSiBO5", "space_group": "P3_1", "property": "large polarons", "method": {"name": "r²SCAN, by Fröhlich's model and Feynman's solution of it, from the band masses, the Born charges and the vibrations at Γ", "program": "dft", "known_error": "In our tests on six simple semiconductors and halides, the electrons' coupling lay within 20% of the value that follows from measurements in five (listed by Devreese, arXiv:cond-mat/0004497) and was half of it in CuCl (whose measured phonon we took from memory), and holes, edges of d or f bands and compounds of Pb, Bi or Po weren't tested."}, "notes": ["Masses are in electron masses, at the polar phonons' energy from each band edge, and α is the Fröhlich coupling. The model leaves out short-range forces, which can trap a carrier whatever its α.", "The remaining notes are on the crystal's structure and ground state.", "The gap in r²SCAN is typically 20 to 30% too narrow, by our tests."], "caution": "The crystal's structure or ground state is in some doubt; see the notes after the results.", "structure": {"cell": {"a": 6.661, "c": 6.535}, "sites": [["Y", "3a", 0.0011, 0.4217, 0], ["Si", "3a", 0.001, 0.4265, 0.4972], ["B", "3a", 0.1183, 0.1005, 0.3655], ["O", "3a", 0.0749, 0.0149, 0.5719], ["O", "3a", 0.1424, 0.3376, 0.3482], ["O", "3a", 0.1501, 0.613, 0.67], ["O", "3a", 0.359, 0.1615, 0.3066], ["O", "3a", 0.5189, 0.3803, 0.6622]], "relaxed_in": "r²SCAN", "starting_structure": "a guess, made by putting other elements into another crystal's structure, and relaxing or resizing it with learned potentials"}, "values": {"electron_frohlich_coupling": 5.05, "electron_polaron_binding_meV": 363, "electron_polaron_mass_m_e": null, "hole_frohlich_coupling": 7.26, "hole_polaron_binding_meV": null, "hole_polaron_mass_m_e": null, "mean_longitudinal_polar_phonon_meV": 67}, "ground_state": {"method": "r²SCAN", "program": "dft", "energy_above_hull_meV_per_atom": 18, "magnetic_order": "none"}, "notes_on_the_results": {"notes": ["ε∞ is 3.20 and ε₀ is 11.3, and 1/ε∞ − 1/ε₀, as a mean over directions, is 0.222. The longitudinal polar modes that screen most lie between 33 and 143 meV. One mean stands for them only roughly.", "Electrons, at Γ: the conductivity mass is 3.3, and α uses ⟨√m⟩² = 2.2. Summed over the polar modes, α is 5.05, and with a mean phonon of 67 meV the length √(ħ/2mω) is 5.1 Å. The polaron is bound by 363 meV, and its mass is 13. By direction and band, the masses run from about 0.99 to 3.5 or more, so one mass stands for them only roughly. So heavy a carrier, with so short a length, may really be a small polaron, which this model doesn't describe. The band is no ellipsoid, and by a rough estimate its warping could change the polaron's mass by over a fifth. So the polaron's mass counts as no value.", "Holes, at K: the conductivity mass is 2.8, and α uses ⟨√m⟩² = 5.1. Summed over the polar modes, α is 7.26, and with a mean phonon of 69 meV the length √(ħ/2mω) is 3.3 Å. The polaron is bound by 592 meV, and its mass is 160. With the band's anisotropy, the coupling adds to the polaron's mass, to first order, as α = 12.61 would in a round band. By direction and band, the masses run from about 1.0 to 23 or more, so one mass stands for them only roughly. The polaron's binding and mass count as no value, since so strongly coupled a carrier may well trap itself and hop, which a large polaron's model doesn't describe.", "Each band within 0.12 eV of an edge is calculated out to 0.4 Å⁻¹ from it, and interpolated smoothly between the calculated directions. The conductivity mass is from the carriers' mean squared speed in those bands, by Boltzmann's weights. Their kT is set to two fifths of the phonons' energy, so that a parabolic band's current would be carried at that energy.", "For the coupling and the range of masses, a band is taken as a parabola in each direction, which understates α and the polaron's mass where it flattens further out. Where it doesn't reach the phonons' energy, the parabola is fitted where it comes nearest to that, and is rough. In the coupling, a split-off band counts by its Boltzmann factor at 300 K, or is left out if it's over 0.04 eV away and flat in some direction. A polaron's mass is the conductivity mass times the factor that Feynman's whole solution gives for the ellipsoid that best fits its band.", "The remaining notes are on the crystal's structure and ground state.", "Learned potentials relaxed some other structures of this formula and put them higher, and DFT didn't calculate them, so one may still be lower."]}, "run_times": {"this_property": ["r²SCAN DFPT Γ-point phonons, permittivity and Born charges with their ground state (24 atoms, 4×4×4 k-mesh, further k-points of its own for the field's response): 42 s on 16 vCPUs (AMD EPYC).", "r²SCAN single point with band energies, 4 runs (24 atoms, 4×4×4 k-mesh): from 12 s (bands at 77 k-points) to 17 s (bands at 134 k-points) on 16 vCPUs, summing to 59 s.", "r²SCAN single point with band energies, 2 runs (24 atoms, 4×4×4 k-mesh): 18 s (bands at 1 k-point) and 26 s (bands at 16 k-points) on 4 vCPUs (Intel Xeon).", "Together these used 30 vCPU-minutes."]}}